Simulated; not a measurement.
{"formula": "Ca4PdZn", "space_group": "P4/mmm", "property": "Bader charges", "method": {"name": "r²SCAN, with Bader's analysis of the density", "program": "our DFT code", "known_error": "In our tests on over 100 crystals, our DFT code's and VASP's mean charges of an element differed by 0.01 e in the median, and by about 0.3 e at most, in perchlorates, where our DFT code's match a calculation with all the electrons."}, "notes": ["A Bader charge is not an oxidation state: in a salt it's usually smaller, and in an alloy it also counts how the atoms share the space.", "Our own script averages the atoms' charges, and gives any maximum of the density on a bond between two like atoms of a non-metal or metalloid to those atoms.", "Electrons between the atoms, as in an electride, count as an atom's unless the density has a maximum there."], "structure": {"cell": {"a": 3.635, "c": 13.271}, "sites": [["Ca", "2g", 0, 0, 0.3649], ["Ca", "2h", 0.5, 0.5, 0.1259], ["Pd", "1a", 0, 0, 0], ["Zn", "1d", 0.5, 0.5, 0.5]], "relaxed_in": "r²SCAN", "starting_structure": "a calculated one from the Alexandria database"}, "values": {"mean_charges_e": {"Ca": 1.16, "Pd": -2.09, "Zn": -2.54}, "mean_basin_volumes_Å3": {"Ca": 19.3, "Pd": 42.8, "Zn": 55.2}}, "ground_state": {"method": "r²SCAN", "program": "our DFT code", "energy_above_hull_meV_per_atom": 46, "magnetic_order": "none"}, "run_times": {"this_property": ["Our DFT code, r²SCAN single point with Bader charges (6 atoms, 512 k-points): 22 s on 4 vCPUs (Intel Xeon)."]}}